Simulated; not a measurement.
{"series": "Au in place of Ga at the dislocations of GaAs", "what_changes": "the dislocation", "about": "These values are gathered from the members' own records, and the series may have further members that aren't given here. A pair of members is compared in the methods that have both. The methods disagree on it if two put it in opposite orders, each by more than any stated margin, and it's otherwise too close to tell if one is within that margin. Signs are counted likewise. A percentage is null where the mean size is within the margin. Agreement between methods doesn't show that they're right.", "quantities": [{"quantity": "the binding energy at the best place found, with the Fermi level at mid-gap unless a note says otherwise, in eV (positive for attraction)", "methods_and_checks": ["Plane-wave PAW DFT, on periodic arrays of dislocations 1 to 4 nm apart. r²SCAN relaxed the structures, and the other methods are single points. This kind of calculation missed its small check against measurements. In Si, r²SCAN binds neutral O 44% and neutral B 90% more strongly than measured, and neutral Au 53% more weakly, though measurements average over sites. A weaker check of sites, mostly against images of nitride alloys, passed with 9 of 10: in eight cases in GaN, AlN and diamond (four from one experiment) r²SCAN puts the solute on the observed side of the core, as its size alone would, and in GaN it picks the dislocation that gathers more Al, but not the one that gathers more Mg. Binding energies in other hosts, and the charge levels, are unchecked."], "members": [{"member": "30° Shockley partial (As core)", "note": "Its charge is −1 at the core and −1 in the perfect crystal. Its record lists doubts.", "r²SCAN": 1.07, "HSE06": 1.12, "dielectric-dependent r²SCAN hybrid": 1.12}, {"member": "30° Shockley partial (Ga core)", "note": "Its charge is 0 at the core and −1 in the perfect crystal.", "r²SCAN": 1.06, "HSE06": 1.17, "dielectric-dependent r²SCAN hybrid": 1.11}, {"member": "90° Shockley partial (As core; double period)", "note": "Its charge is −2 at the core and −1 in the perfect crystal. Its record lists doubts."}, {"member": "90° Shockley partial (Ga core; double period)", "note": "Its charge is 0 at the core and −1 in the perfect crystal.", "r²SCAN": 1.3, "HSE06": 1.42, "dielectric-dependent r²SCAN hybrid": 1.36}, {"member": "Frank partial of vacancy type (As core)", "note": "Its charge is 0 at the core and −2 in the perfect crystal. Its Fermi level is 58% of the way up the gap. Its record lists doubts.", "r²SCAN": 1.75, "HSE06": 1.81, "dielectric-dependent r²SCAN hybrid": 1.75}, {"member": "Frank partial of vacancy type (Ga core)", "note": "Its charge is 0 at the core and −1 in the perfect crystal.", "r²SCAN": 1.73, "HSE06": 1.8, "dielectric-dependent r²SCAN hybrid": 1.79}, {"member": "Lomer edge dislocation (As core)", "note": "Its charge is −2 at the core and −1 in the perfect crystal. Its Fermi level is 47% of the way up the gap. In r²SCAN the clean cell would itself take up charge at that Fermi level, so the neutral line isn't the true reference there. Its record lists other doubts.", "r²SCAN": 1.65, "HSE06": 1.75, "dielectric-dependent r²SCAN hybrid": 1.73}, {"member": "perfect screw dislocation (glide set)", "note": "Its charge is 0 at the core and −1 in the perfect crystal.", "r²SCAN": 1.1, "HSE06": 1.1, "dielectric-dependent r²SCAN hybrid": 1.09}, {"member": "perfect 60° dislocation (As core)", "note": "Its charge is 0 at the core and −1 in the perfect crystal.", "r²SCAN": 1.1, "HSE06": 1.25, "dielectric-dependent r²SCAN hybrid": 1.16}, {"member": "perfect 60° dislocation (Ga core)", "note": "Its charge is −2 at the core and −1 in the perfect crystal. Its record lists doubts.", "r²SCAN": 1.56, "HSE06": 1.58, "dielectric-dependent r²SCAN hybrid": 1.6}]}]}